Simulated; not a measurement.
{"material": "A free film of polar orthorhombic (Pca2₁) HfO2 with (011) faces, 8 layers of cations thick, in a 1×2 cell, at its crystal's own lattice, with 3 × (OH⁻ added on the polarisation's positive face and H⁺ added on its negative one) in the cell", "series": ["A free film of polar orthorhombic (Pca2₁) HfO2 with (011) faces, 8 layers of cations thick, in a 1×2 cell, at its crystal's own lattice. What changes is what cancels the polarisation's bound charge.", "A free film of polar orthorhombic (Pca2₁) HfO2 with (011) faces, 8 layers of cations thick, in a 1×2 cell, at its crystal's own lattice, with n × (OH⁻ added on the polarisation's positive face and H⁺ added on its negative one) in the cell. What changes is the number n.", "A free film of a compound in the phase polar orthorhombic (Pca2₁) with (011) faces, 8 layers of cations thick, in a 1×2 cell, at its crystal's own lattice, with 3 × (OH⁻ added on the polarisation's positive face and H⁺ added on its negative one) in the cell. What changes is the compound."], "method": "Plane-wave PAW DFT in VASP 6.6.1, with static nuclei and a 600 eV cutoff, on a neutral periodic film of Hf32O67H6 with 14 Å of vacuum and a dipole correction. It was cut from the crystal's r²SCAN+rVV10 structure (indexed on a cell of 5.225, 5.015 and 5.038 Å at 90.0°, 90.0° and 90.0°), with a face of 5.225 × 14.217 Å at 90.0°. Energies are on a 2×1 k-mesh that is shifted off Γ. Levels are on a 2×1 one with Γ, which can miss a band's edge, and so are HSE06's energies, as differences from r²SCAN+rVV10's. One-shot HSE06 is HSE06's energy and levels on r²SCAN+rVV10's orbitals, without self-consistency. There is no vibrational energy, substrate or electrode. The learned potential PET-MAD, with an electrostatic term of ours, relaxed 1053 arrangements of a face on 1 cut of the crystal, with the inside held, and then 63 whole films. It also relaxed 14 starts made from the forms that like films take at another thickness or strain, in a smaller cell or in a like compound. This film comes from such a start. With steps from PET-MAD, r²SCAN+rVV10 relaxed 14 structures, and this is the lowest that keeps the phase. The others ended +0.09, -0.28, -0.35, -0.54, -0.54, -0.63, -0.63, +0.73, +0.76, +0.79, +0.82, +0.85 and +0.95 eV from it. No larger cell was searched, and no other phase unless this film or a like one fell into it. Its cations were cut only as they can be in the face's smallest cell. Every atom was free, with no symmetry. The other functionals' values are single points on that structure and on its crystal's. By our own marks, a film keeps its phase if at most a twentieth of its middle layers' bonds break, as few are new, and as vectors they lie within 0.35 Å of the crystal's on average. A bond that moves by over 1.2 Å counts as broken.", "known_errors": ["We have no measured energy for this sort of ending.", "The crystals' ionisation energies in HSE06, one-shot or self-consistent, against 9 from photoemission on oxides and GaN: 7% off on average (our mark is 10%), and 3 are too large in size; the changes between them are 71% off (mark 50%), and 24 of 27 go the right way. This missed our marks.", "A search with twice the effort, from another seed, found a lower form, by over 0.02 J/m², in 3 of 34 films with an ending or moved ions that keep their phase. The largest gain was 0.09 J/m², or 8% of their mean surface energy.", "The records give the forms so found, but a film with no such start may have missed as much.", "With hydrogen on the faces, the levels depend on which of several nearly tied arrangements is lowest. In 33 of our first 94 watered films with several forms, those within 0.1 eV of each other differed by over 0.5 eV in the vacuum's step, and by up to 1.9 eV, or 30% of an ionisation energy.", "In PBEsol, Quantum ESPRESSO's energies for each area differ from VASP's by 1.1% on average, in 82 of our bare films.", "On average over the 348 of our bare HfO2 films that had both, one-shot HSE06 differs from self-consistent HSE06 by 0.3% in the energy for each area, +0.05 eV (+0.6%) in the ionisation energy and +0.13 eV (+2.5%) in the gap.", "Another code, our DFT code, with its own PAW files, puts the polar, antipolar and tetragonal crystals' r²SCAN+rVV10 energies over the monoclinic's within 2.1 meV per cation of VASP's, and within 3.5%."], "doubts": ["Some of these results are doubtful; see the notes after them."], "thickness_at_the_crystal's_density_nm": 1.42, "r²SCAN+rVV10_phase": "Of the 162 bonds that its middle has as cut, it has broken 2, and it has made 3 new. As vectors they lie 0.21 Å from the crystal's. The coordination there is 6.8. So it keeps its phase. It is only metastable, as another film that was found lies 0.63 eV a cell (20 meV per cation) lower in r²SCAN+rVV10, at the same lattice. Of the 162 bonds that that one's middle has as cut, it has broken 15, and it has made 7 new. As vectors they lie 0.30 Å from the crystal's. The coordination there is 6.8. So it has left its phase, as it was cut. Of the compound's crystals that we calculated, each turned and strained to fit, the nearest to its middle is antipolar orthorhombic (Pbca), with the atoms a root-mean-square 0.28 Å off, and the next is polar orthorhombic (Pca2₁), at 0.39 Å. That is no close fit.", "energies": {"about": "The film's energy over that of its crystal and the gases, for the area of its two faces, so it's their mean. The cell takes up 3 H2O, as free molecules at 0 K.", "excess_energy_J_per_m2": {"r²SCAN+rVV10": 1.3, "r²SCAN": 1.097, "PBEsol": 0.992, "LDA": 1.096, "one-shot HSE06": 1.01, "spread_as_percent_of_the_main_value": 24}, "the_compound's_usual_phase": "monoclinic (P2₁/c)", "the_film's_energy_over_that_phase's_crystal_and_the_gases_meV_per_cation": {"r²SCAN+rVV10": 421.4, "r²SCAN": 379.5, "PBEsol": 347.4, "LDA": 366.3, "one-shot HSE06": 364.6}, "its_own_crystal's_part_of_that_meV_per_cation": {"r²SCAN+rVV10": 44.8, "r²SCAN": 61.7, "PBEsol": 60.0, "LDA": 48.6, "one-shot HSE06": 71.9}, "energy_of_the_change_from_the_bare_film_eV": {"for": "each pair of charges", "r²SCAN+rVV10": -2.646, "r²SCAN": -2.445, "PBEsol": -2.353, "LDA": -2.73, "one-shot HSE06": -2.226, "methods_agree_on_the_sign": "yes"}}, "r²SCAN+rVV10_stress": {"about": "The film's stress beyond its crystal's, as the mean of its two faces. It's positive where a face would shrink, and x is along the cell's first axis.", "excess_stress_N_per_m": {"xx": -1.36, "yy": 2.3, "xy": -0.43}}, "r²SCAN+rVV10_polarisation": {"the_crystal's_bound_charge_by_formal_charges": "1.82 e on each face of the cell (39 μC/cm²), positive on the bottom", "opposite_charge_of_the_moved_ions_e": 3, "cations'_mean_shift_against_the_anions_along_x_y_and_the_normal_A": {"in_the_crystal": [0.0, 0.204, -0.203], "in_the_film's_middle": [0.001, 0.269, -0.293]}, "about_that_shift": "The film's is the crystal's, plus the mean change in each middle cation's offset from the centre of the 8 anions that are its nearest in the unstrained crystal.", "that_shift_in_the_middle_along_the_crystal's_as_percent_of_it": 138}, "levels_eV": {"the_top's_vacuum_over_the_bottom's": {"r²SCAN+rVV10": -0.16, "r²SCAN": -0.16, "PBEsol": -0.11, "LDA": -0.1}, "about_the_edges": "Against the vacuum beside each face. The film's own edges are its last filled and first empty levels, wherever in the film they lie. The crystal's edges are those of the bulk, placed by the mean potential at the middle layers' cations, so they leave out surface states and confinement.", "the_film's_own_edges": {"r²SCAN+rVV10": {"top": {"ionisation_energy": 6.52, "electron_affinity": 2.17}, "bottom": {"ionisation_energy": 6.68, "electron_affinity": 2.34}, "gap": 4.34}, "one-shot HSE06": {"top": {"ionisation_energy": 7.24, "electron_affinity": 1.76}, "bottom": {"ionisation_energy": 7.4, "electron_affinity": 1.92}, "gap": 5.48}}, "the_crystal's_edges": {"r²SCAN+rVV10": {"top": {"ionisation_energy": 6.73, "electron_affinity": 1.73}, "bottom": {"ionisation_energy": 6.9, "electron_affinity": 1.89}, "gap": 5.01}, "one-shot HSE06": {"top": {"ionisation_energy": 7.49, "electron_affinity": 1.22}, "bottom": {"ionisation_energy": 7.65, "electron_affinity": 1.38}, "gap": 6.27}}, "change_in_the_crystal's_ionisation_energy_from_the_bare_film_as_the_faces'_mean": {"r²SCAN+rVV10": 0.47, "one-shot HSE06": 0.46, "methods_agree_on_the_sign": "yes"}}, "r²SCAN+rVV10_structure": {"about": "Coordinations are Hoppe's effective ones, with their weighted bond lengths. An anion's charge is Bader's, with its hydrogens'. A face's anions are those down to 1.2 Å under its outer layer of cations.", "space_group_within_0.05_A": "P1", "its_cut_leaves_two_like_faces": false, "the_crystal": {"coordination": 6.8, "bond_A": 2.131, "bader_charge_e": 2.66, "anions": ["8 O on 3 cations at 2.10 Å, -1.32 e", "8 O on 4 cations at 2.17 Å, -1.34 e"]}, "layers_of_cations_from_the_top": {"coordination": [5.1, 6.6, 6.6, 6.9, 6.9, 6.8, 6.8, 5.6], "bond_A": [2.038, 2.127, 2.132, 2.137, 2.139, 2.136, 2.139, 2.079], "bader_charge_e": [2.58, 2.66, 2.65, 2.66, 2.66, 2.66, 2.65, 2.6]}, "spacings_between_them_A": [1.669, 1.787, 1.778, 1.76, 1.703, 1.886, 1.434], "their_changes_from_the_crystal's_percent": [-6.1, 0.6, 0.0, -1.0, -4.1, 6.1, -19.3], "each_face's_anions_and_any_foreign_ones_inside": {"top": ["1 O on 2 cations at 1.99 Å, -1.29 e", "6 O on 3 cations at 2.09 Å, -1.30 e", "2 OH on 1 cation at 1.97 Å, -0.64 e", "1 OH on 2 cations at 2.18 Å, -0.69 e"], "bottom": ["1 O on 2 cations at 2.00 Å, -1.28 e", "6 O on 3 cations at 2.10 Å, -1.29 e", "1 OH on 1 cation at 1.95 Å, -0.65 e", "2 OH on 2 cations at 2.23 Å, -0.71 e"]}, "cell_A": [[5.225, 0.0, 0.0], [0.0, 14.217, 0.0], [0.0, 0.0, 30.9]], "fractional_positions": {"H": "0.2978 0.3570 0.7732; 0.4625 0.5026 0.7633; 0.8268 0.4798 0.7341; 0.3516 0.3732 0.2763; 0.7409 0.3788 0.2677; 0.1437 0.9354 0.2268", "O": "0.4424 0.3856 0.7592; 0.4995 0.5684 0.7551; 0.5146 0.9836 0.7264; 0.2511 0.7620 0.7107; 0.8383 0.4384 0.7095; 0.2690 0.2314 0.7083; 0.7342 0.7446 0.7007; 0.7466 0.2135 0.6983; 0.1222 0.6077 0.6715; 0.1260 0.0925 0.6663; 0.2461 0.3768 0.6568; 0.6335 0.5735 0.6533; 0.2170 0.8867 0.6512; 0.6284 0.0627 0.6437; 0.7377 0.8709 0.6422; 0.7565 0.3511 0.6419; 0.3726 0.7362 0.6171; 0.3759 0.2304 0.6134; 0.2599 0.5040 0.5979; 0.8648 0.6999 0.5967; 0.8843 0.1858 0.5942; 0.2629 0.0065 0.5874; 0.7571 0.4838 0.5872; 0.7545 0.9820 0.5745; 0.1253 0.3579 0.5574; 0.1197 0.8563 0.5559; 0.2355 0.6314 0.5399; 0.6280 0.3178 0.5390; 0.6179 0.8114 0.5364; 0.2523 0.1353 0.5335; 0.7390 0.6090 0.5298; 0.7443 0.1128 0.5220; 0.3768 0.4828 0.5026; 0.4000 0.9760 0.5007; 0.8727 0.4476 0.4815; 0.2468 0.2622 0.4796; 0.2634 0.7549 0.4796; 0.8950 0.9210 0.4776; 0.7539 0.7300 0.4696; 0.7607 0.2395 0.4685; 0.0949 0.0832 0.4557; 0.1251 0.6073 0.4443; 0.6080 0.0379 0.4249; 0.2548 0.3913 0.4245; 0.6106 0.5643 0.4237; 0.2504 0.8760 0.4182; 0.7372 0.3649 0.4130; 0.7489 0.8508 0.4077; 0.3899 0.1967 0.4069; 0.8960 0.1579 0.3764; 0.8663 0.6757 0.3730; 0.3137 0.7305 0.3713; 0.2400 0.5134 0.3632; 0.2504 0.0063 0.3619; 0.1075 0.3201 0.3563; 0.7529 0.4854 0.3526; 0.7430 0.9802 0.3490; 0.5905 0.2672 0.3329; 0.6636 0.7885 0.3160; 0.1626 0.8648 0.3137; 0.2377 0.1387 0.3073; 0.2634 0.6246 0.2988; 0.7521 0.1153 0.2964; 0.7892 0.6113 0.2948; 0.3870 0.4265 0.2945; 0.9195 0.3709 0.2755; 0.0499 0.9826 0.2421", "Hf": "0.4599 0.6391 0.7027; 0.5326 0.3348 0.7003; 0.4696 0.1083 0.6970; 0.5004 0.8620 0.6955; 0.0157 0.7491 0.6522; 0.0340 0.2398 0.6510; 0.9615 0.4862 0.6461; 0.9676 0.9912 0.6300; 0.4644 0.3711 0.5924; 0.5300 0.6160 0.5888; 0.4610 0.8726 0.5865; 0.5364 0.1168 0.5802; 0.0330 0.4983 0.5361; 0.9635 0.7394 0.5299; 0.9706 0.2404 0.5281; 0.0414 0.0034 0.5237; 0.4687 0.6197 0.4781; 0.5331 0.3670 0.4731; 0.4641 0.1259 0.4698; 0.5360 0.8646 0.4689; 0.0341 0.7485 0.4228; 0.0374 0.2554 0.4190; 0.9560 0.4959 0.4155; 0.9634 0.9879 0.4122; 0.4629 0.3802 0.3645; 0.4696 0.8718 0.3571; 0.5258 0.1167 0.3560; 0.5351 0.6175 0.3477; 0.0130 0.7323 0.3171; 0.9466 0.2348 0.3127; 0.0346 0.5041 0.3065; 0.0280 0.0143 0.3034"}}, "notes_on_the_results": {"doubts": ["By formal charges, the crystal's polarisation and any moved ions leave over 11 μC/cm² on each face. So its energy and stress include those of the field and the changed polarisation throughout it, and aren't its faces' own.", "The bare film that its change counts from is only metastable, 0.36 J/m² over one that has left the phase, in r²SCAN+rVV10.", "No barrier towards the lower film was calculated, so this one may only rest on a shoulder on the way there."]}, "run_times": ["a crystal's r²SCAN+rVV10 relaxation in VASP, with steps from PET-MAD, 6 runs (12 atoms): 264 to 519 s each on 8 vCPUs (AMD EPYC).", "a search of the faces with the learned potential PET-MAD, 5 runs (48 to 105 atoms): 299 to 1,384 s each on 16 vCPUs (AMD EPYC, Intel Xeon).", "a film's r²SCAN+rVV10 relaxation in VASP, with steps from PET-MAD, 20 runs (105 atoms): 731 to 2,964 s each on 32 vCPUs (AMD EPYC, Intel Xeon).", "relaxations with the learned potential PET-MAD, 5 runs (48 to 105 atoms): 75 to 284 s each on 8 vCPUs (AMD EPYC).", "a film's single points in VASP, in r²SCAN+rVV10, r²SCAN, PBEsol and the LDA, with Bader's charges by critic2 (105 atoms): 2,585 s on 32 vCPUs (AMD EPYC).", "a film's one-shot HSE06 single point in VASP, after one in r²SCAN+rVV10 (105 atoms): 1,448 s on 32 vCPUs (AMD EPYC).", "a crystal's single points in VASP, in r²SCAN+rVV10, r²SCAN, PBEsol and the LDA, with Bader's charges by critic2, 2 runs (12 to 24 atoms): 176 to 388 s each on 16 vCPUs (AMD EPYC).", "a crystal's one-shot HSE06 single point in VASP, after one in r²SCAN+rVV10 (24 atoms): 172 s on 16 vCPUs (AMD EPYC).", "a crystal's single points in VASP, in r²SCAN+rVV10, r²SCAN, PBEsol and the LDA, with Bader's charges by critic2, 2 runs (12 atoms): 138 to 257 s each on 8 vCPUs (AMD EPYC, Intel Xeon).", "a crystal's one-shot HSE06 single point in VASP, after one in r²SCAN+rVV10, 3 runs (12 atoms): 124 to 135 s each on 8 vCPUs (AMD EPYC, Intel Xeon).", "a crystal's r²SCAN+rVV10 relaxation in VASP, with steps from PET-MAD, 3 runs (12 to 24 atoms): 415 to 482 s each on 16 vCPUs (AMD EPYC).", "a film's r²SCAN+rVV10 relaxation in VASP, with steps from PET-MAD, 7 runs (48 atoms): 520 to 2,194 s each on 16 vCPUs (AMD EPYC, Intel Xeon).", "a film's single points in VASP, in r²SCAN+rVV10, r²SCAN, PBEsol and the LDA, with Bader's charges by critic2 (48 atoms): 600 s on 16 vCPUs (Intel Xeon).", "a film's one-shot HSE06 single point in VASP, after one in r²SCAN+rVV10 (48 atoms): 608 s on 16 vCPUs (Intel Xeon).", "a film's HSE06 single point in VASP, after one in r²SCAN+rVV10 (48 atoms): 4,595 s on 32 vCPUs (AMD EPYC).", "a crystal's HSE06 single point in VASP, after one in r²SCAN+rVV10 (12 atoms): 711 s on 32 vCPUs (AMD EPYC).", "a molecule's r²SCAN+rVV10 relaxation in VASP, and its single points in the other functionals (3 atoms): 457 s on 16 vCPUs (AMD EPYC)."]}